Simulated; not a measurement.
{"formula": "Fr2Cu2TiTe4", "space_group": "C222", "property": "spin–orbit splittings at the band edges", "method": {"name": "r²SCAN with spin–orbit coupling", "program": "dft", "known_error": "In our tests on 11 semiconductors with no atom heavier than tellurium, r²SCAN's split-off energies were typically 5% under the measured ones (in Carrier and Wei, arXiv:cond-mat/0403409), while its gaps are usually too narrow, and its spin splittings have had only one test against measurement (Sakano et al., arXiv:1205.3005)."}, "notes": ["The bands, and so the gap, were made self-consistent with spin–orbit coupling, with no atom moved.", "Coordinates of k are in the reciprocal axes of the conventional cell.", "The remaining notes are on the crystal's structure and ground state.", "Nearly all the compounds of Fr from which the hull is built are copies of like elements' compounds, so a missing competing phase is likelier than usual.", "r²SCAN+rVV10 puts Cu's and Ag's filled d levels too high, so such a compound's gap is typically 0.6 to 1.1 eV too narrow, and can close."], "values": {"r²SCAN_gap_without_the_coupling_eV": 1.18, "r²SCAN_gap_with_the_coupling_eV": 1.17, "valence_top_at": "near k = (0.04, 0, 0.5)", "conduction_bottom_at": "near k = (0.01, 0.99, 0)", "valence_spin_splitting_meV": 16, "valence_spin_splitting_coefficient_α_eV_Å": 0.19, "conduction_spin_splitting_meV": 1, "conduction_spin_splitting_coefficient_α_eV_Å": 0.09}, "structure": {"cell": {"a": 6.165, "b": 15.54, "c": 6.165}, "sites": [["Fr", "4k", 0.25, 0.25, 0.2534], ["Cu", "2a", 0, 0, 0], ["Cu", "2c", 0.5, 0, 0.5], ["Ti", "2b", 0, 0.5, 0], ["Te", "8l", 0.2498, 0.4065, 0.7508]], "relaxed_in": "r²SCAN+rVV10", "starting_structure": "a guess, made by putting other elements into another crystal's structure, with its cell estimated from like compounds, by learned potentials and a fit to DFT's volumes"}, "ground_state": {"method": "r²SCAN+rVV10", "program": "dft", "energy_above_hull_meV_per_atom": 0, "magnetic_order": "none"}, "notes_on_the_results": {"notes": ["Without the coupling, neither edge is a threefold level that lies clear of the other bands, so no split-off energy is given.", "Spins at the valence edge: the band's two branches lie 16 meV apart. The edge lies 0.043 Å⁻¹ from the zone-boundary point k = (0, 0, 0.5), where time reversal makes them meet, and 4.4 meV higher than the band there. Near that point they part by 2αk, with a linear coefficient α of 0.19 eV Å across [0 1 0] and 0.10 along it. The spins point towards the point or away from it, in a radial pattern. Their component along any one axis makes up at most 45% of their squared length, with each direction of k weighted by its splitting squared. Rashba's pattern makes up 0% of the spins' squared length, with the same weights.", "Spins at the conduction edge: the band's two branches lie within 1 meV of each other. Near the zone-boundary point k = (0, 1, 0) they part by 2αk, with a linear coefficient α of 0.09 eV Å along [1 0 0], under 0.05 along [0 0 1], and next to nothing at right angles to both. The spins keep mostly to one axis, along [1 0 0]. Their component along it makes up 91% of their squared length, with each direction of k weighted by its splitting squared. Rashba's pattern makes up 0% of the spins' squared length, with the same weights."]}, "run_times": {"this_property": ["r²SCAN single point, 2 runs (9 atoms): 37 s (36 k-points) and 61 s (144 k-points) on 4 vCPUs (Intel Xeon).", "r²SCAN single point with band energies, 2 runs (9 atoms, 36 k-points): 50 s (bands at 16 k-points) and 89 s (bands at 63 k-points) on 4 vCPUs (Intel Xeon).", "r²SCAN+SOC single point with band energies (9 atoms, 36 k-points, with a search for the band edges over many further k-points): 7.5 min on 16 vCPUs (Intel Xeon).", "Together these used 2.3 vCPU-hours."]}}